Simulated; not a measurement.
{"material": "amorphous SiO₂/largely crystalline HfO₂ with an oxide layer of 50% Mo and 50% Y", "family": "dipole layers between amorphous silica and largely crystalline hafnia", "design": {"dopant": "Y", "codopant": "Mo", "share": 50}, "added_cations_1e14_per_cm2": {"Mo": 3.63, "Y": 3.63}, "method": "Learned potentials made this structure. NEP89 quenched the two films, and PET-MAD relaxed them, and then, with every mass set to 25 u, melted the middle of the stack at 5000 K, held it at 3200 K for 4.5 ps, cooled it to 1400 K in 9 ps and then to 100 K, and relaxed it. r²SCAN at 500 eV (PAW, Γ point, dipole correction) then relaxed it for up to 12 steps, towards 0.12 eV/Å. Atoms tagged 0 stayed where the potentials put them, and those tagged 2 moved as one body. The undoped stacks' and crystalline oxides' values were calculated beforehand in the DFT code, with the same PAW files. A threshold shift is the vacuum step of a blank, which is the same stack with a layer of HfO₂, less this stack's.", "check_against_measurements": "This method missed its check: for six elements, differences between mean shifts were 0.32 V off, where 0.25 was allowed and predicting no change gives 0.44. That supports a large change's direction, and not its size. The other quantities are unchecked. No measured shift was compared for Mo. Measured with Y alone, in other stacks: −0.14 V for 0.1 nm of its oxide, and −0.22 V for 0.7 nm (Zheng et al., IEEE Transactions on Electron Devices, 2022).", "limits": "There is no silicon channel, gate metal or fixed charge, and the layer was put at the interface by hand. The potentials have no explicit long-range electrostatics. PET-MAD's energies favour large dipoles more than r²SCAN's do, so it probably exaggerates differences between layers. The slab's free faces can set its gap. The melt's height is fixed by an assumed volume for each oxide, which the added thickness mostly repeats.", "note": "This is one small glass. Its step scatters from glass to glass by 0.6 to 1.2 V, depending on the layer, so only the mean of many is a prediction. A state's shares are as the DFT code divides it among the atoms, and another division would give other shares.", "zero_of_the_shifts": "The blank only adds HfO₂ to HfO₂, which should shift nothing, yet its vacuum step lies 0.26 ± 0.05 V from that of the stack with no layer, for an unknown cause. So the zero of these shifts is unsure by about that much, and those from the blank were mostly more negative than the measured ones. This layer's mean shift is negative from the blank and positive from the stack with no layer, so the calculation doesn't show which way it moves a threshold.", "threshold_shift_of_all_cells_V": {"mean": -0.226, "standard_error": 0.074, "cells": 128, "mean_from_the_stack_with_no_layer": 0.039}, "r2SCAN": {"vacuum_step_hafnia_less_silica_eV": -0.298, "slab_gap_eV": 2.473, "highest_filled_state_shares": {"O": 0.95, "Si": 0.0, "Hf": 0.04, "Y": 0.0, "Mo": 0.0}, "lowest_empty_state_shares": {"O": 0.37, "Si": 0.0, "Hf": 0.02, "Y": 0.01, "Mo": 0.59}, "threshold_shift_V": -0.718, "largest_force_left_eV_per_angstrom": 0.11, "dopants": {"Mo": {"effective_coordination_number": 4.32, "oxygen_bond_angstrom": 1.809, "share_of_its_oxygens_on_Si": 0.12, "share_of_its_oxygens_on_Hf": 0.47}, "Y": {"effective_coordination_number": 4.71, "oxygen_bond_angstrom": 2.22, "share_of_its_oxygens_on_Si": 0.21, "share_of_its_oxygens_on_Hf": 0.58}}, "Si_O_Si_bridges": 44, "oxygens_on_one_Si": 8, "O_O_bonds": 0}, "structure_from_the_learned_potentials": {"cell_angstrom": [10.5, 10.5, 30.0], "elements": "O Si O O O Si Si Si Si O O Si O O O O Si O O O O O O Si O Si O O O O O Si O O O O Si O O Si O O Si O Si Si O O O Si Si Si Si O Si Si O Si O O O Si Si O O O O O O O O O O Hf O O O Hf Hf Hf O O O Hf O O O O Hf Hf Hf Hf O Hf Hf O O O O O Hf Hf O O O Hf Hf Hf O O O O O O O Hf O O O O O O O Hf O O Hf Hf Hf O O Hf O O O O Hf O O O O O O Hf O O Y Mo O O O Mo O O Mo O Y O O O O O O O O Mo Y O Y O", "tags": "10011101111111000001100011010111011110101011100001010001110100000111000122221112212121111111212211222121222122221112111221121212211122112211221211111111111111111111111111", "positions_angstrom": [[3.288, 1.728, 12.228], [4.524, 10.298, 5.811], [1.972, 4.996, 6.357], [3.519, 0.007, 9.961], [4.662, 2.99, 14.1], [3.379, 3.158, 13.103], [3.104, 3.962, 6.928], [1.445, 8.01, 11.923], [6.786, 7.134, 13.042], [0.955, 8.281, 10.381], [0.417, 6.961, 12.636], [0.681, 10.299, 13.86], [2.06, 5.04, 10.538], [7.442, 4.369, 10.734], [4.598, 0.019, 7.449], [3.506, 0.895, 5.148], [0.924, 6.164, 6.823], [7.426, 4.479, 6.204], [9.435, 8.549, 8.521], [2.83, 7.166, 11.981], [8.432, 7.09, 12.921], [1.912, 10.171, 6.753], [0.801, 6.593, 8.392], [9.848, 1.529, 6.156], [0.674, 3.901, 16.517], [9.578, 6.331, 12.042], [3.828, 8.836, 5.587], [9.505, 2.578, 11.084], [4.62, 3.964, 6.26], [3.191, 2.579, 9.886], [4.537, 6.265, 10.37], [10.412, 7.523, 9.398], [3.237, 8.404, 8.106], [1.962, 3.477, 13.77], [6.898, 6.539, 9.38], [8.81, 8.789, 17.342], [2.811, 1.263, 10.741], [7.57, 10.186, 7.405], [8.06, 3.525, 15.298], [2.565, 8.672, 6.632], [1.197, 0.987, 10.681], [9.697, 3.078, 6.562], [8.45, 3.592, 11.708], [3.829, 4.524, 12.257], [5.723, 7.358, 10.191], [2.15, 1.126, 6.031], [9.974, 0.565, 7.469], [9.91, 5.659, 6.439], [6.497, 2.114, 6.792], [2.237, 3.812, 9.48], [7.138, 0.727, 6.221], [10.42, 1.757, 10.038], [8.919, 4.444, 6.91], [8.658, 4.427, 8.529], [4.135, 9.626, 8.734], [7.268, 4.952, 9.247], [5.351, 8.735, 9.413], [3.327, 5.748, 11.324], [6.092, 4.233, 8.407], [1.401, 9.439, 12.656], [2.488, 2.455, 6.927], [8.942, 10.105, 8.287], [6.124, 3.7, 6.863], [1.508, 7.546, 6.149], [8.492, 1.073, 5.376], [9.469, 4.731, 12.433], [9.274, 0.554, 9.649], [9.504, 6.61, 10.437], [3.309, 4.565, 8.393], [6.03, 0.002, 5.275], [0.724, 1.404, 5.299], [0.75, 3.046, 9.238], [3.607, 2.712, 23.034], [5.357, 3.829, 23.315], [0.11, 5.239, 22.833], [5.35, 5.2, 24.784], [1.748, 6.619, 20.754], [7.063, 0.273, 20.817], [7.127, 5.553, 20.676], [7.11, 1.246, 24.425], [7.107, 10.489, 22.843], [8.858, 1.353, 21.122], [1.856, 10.449, 24.797], [6.372, 3.944, 14.127], [7.104, 7.963, 23.026], [3.711, 4.124, 19.174], [1.927, 9.301, 21.161], [2.012, 0.004, 14.857], [3.593, 0.278, 20.72], [1.994, 8.153, 19.386], [0.185, 5.349, 20.757], [8.896, 2.741, 19.607], [3.595, 5.24, 22.833], [5.305, 2.798, 19.503], [8.86, 3.827, 23.318], [8.853, 5.202, 24.785], [6.846, 10.265, 15.723], [3.652, 6.9, 19.153], [8.862, 10.45, 24.795], [5.357, 10.45, 24.798], [5.354, 9.08, 23.325], [3.591, 5.46, 20.652], [3.604, 10.488, 22.841], [5.445, 4.104, 21.123], [0.109, 2.712, 23.036], [3.6, 6.491, 24.419], [1.857, 3.83, 23.322], [0.08, 0.13, 20.694], [0.108, 10.49, 22.837], [0.103, 7.964, 23.029], [5.361, 2.392, 24.844], [1.849, 7.643, 24.848], [8.826, 4.111, 21.193], [0.845, 6.51, 18.228], [3.791, 1.565, 19.13], [3.608, 1.243, 24.425], [5.352, 6.606, 20.965], [8.718, 9.31, 21.124], [4.389, 0.011, 16.544], [1.86, 2.392, 24.852], [5.355, 7.64, 24.847], [10.231, 1.311, 19.034], [7.024, 6.986, 19.176], [7.102, 6.493, 24.414], [5.907, 2.867, 17.33], [7.1, 5.238, 22.829], [5.299, 8.065, 19.483], [8.855, 9.08, 23.321], [0.109, 1.241, 24.425], [1.777, 1.278, 20.758], [6.255, 5.643, 13.183], [8.677, 8.224, 19.329], [7.111, 2.714, 23.031], [8.85, 7.642, 24.846], [7.164, 4.211, 19.082], [1.863, 4.092, 21.152], [1.853, 9.08, 23.322], [3.602, 7.963, 23.035], [10.478, 4.129, 19.126], [7.135, 1.616, 19.245], [1.854, 5.2, 24.795], [8.858, 2.393, 24.852], [9.07, 6.572, 20.512], [0.103, 6.494, 24.418], [6.728, 7.925, 14.485], [1.936, 9.019, 17.309], [7.98, 0.392, 17.457], [5.493, 9.009, 15.701], [1.918, 1.395, 17.224], [5.398, 9.326, 21.158], [6.343, 5.055, 15.974], [7.279, 3.947, 17.049], [7.57, 2.947, 12.857], [3.649, 9.407, 19.239], [2.595, 10.454, 16.553], [10.428, 6.302, 15.574], [1.876, 2.728, 19.128], [5.353, 1.407, 21.06], [5.378, 8.074, 17.176], [10.09, 9.394, 14.589], [8.7, 5.465, 17.388], [8.605, 2.641, 17.45], [6.233, 7.818, 11.69], [0.091, 1.265, 13.648], [4.212, 8.742, 14.607], [10.48, 5.418, 17.118], [8.909, 7.951, 15.369], [0.102, 9.013, 19.397], [10.485, 3.224, 14.339], [7.057, 9.582, 19.11]]}, "structure_after_r2SCAN": {"cell_angstrom": [10.5, 10.5, 30.0], "elements": "O Si O O O Si Si Si Si O O Si O O O O Si O O O O O O Si O Si O O O O O Si O O O O Si O O Si O O Si O Si Si O O O Si Si Si Si O Si Si O Si O O O Si Si O O O O O O O O O O Hf O O O Hf Hf Hf O O O Hf O O O O Hf Hf Hf Hf O Hf Hf O O O O O Hf Hf O O O Hf Hf Hf O O O O O O O Hf O O O O O O O Hf O O Hf Hf Hf O O Hf O O O O Hf O O O O O O Hf O O Y Mo O O O Mo O O Mo O Y O O O O O O O O Mo Y O Y O", "tags": "10011101111111000001100011010111011110101011100001010001110100000111000122221112212121111111212211222121222122221112111221121212211122112211221211111111111111111111111111", "positions_angstrom": [[3.294, 1.681, 12.202], [4.524, 10.298, 5.811], [1.972, 4.996, 6.357], [3.521, 0.0, 9.945], [4.663, 2.9, 14.074], [3.379, 3.099, 13.092], [3.104, 3.962, 6.928], [1.438, 7.94, 11.933], [6.755, 6.956, 13.052], [0.946, 8.249, 10.397], [0.382, 6.911, 12.628], [0.746, 10.111, 13.973], [2.015, 4.991, 10.528], [7.417, 4.253, 10.723], [4.598, 0.019, 7.449], [3.506, 0.895, 5.148], [0.924, 6.164, 6.823], [7.426, 4.479, 6.204], [9.435, 8.549, 8.521], [2.808, 7.084, 11.992], [8.389, 7.048, 12.832], [1.912, 10.171, 6.753], [0.801, 6.593, 8.392], [9.848, 1.529, 6.156], [0.639, 3.484, 16.453], [9.556, 6.286, 12.003], [3.828, 8.836, 5.587], [9.551, 2.552, 11.105], [4.62, 3.964, 6.26], [3.175, 2.558, 9.86], [4.466, 6.209, 10.314], [10.406, 7.512, 9.398], [3.237, 8.404, 8.106], [1.947, 3.396, 13.733], [6.879, 6.499, 9.444], [8.919, 8.205, 17.398], [2.804, 1.245, 10.725], [7.57, 10.186, 7.405], [8.11, 3.18, 15.367], [2.565, 8.672, 6.632], [1.195, 0.952, 10.65], [9.697, 3.078, 6.562], [8.45, 3.533, 11.716], [3.812, 4.46, 12.228], [5.66, 7.3, 10.214], [2.15, 1.126, 6.031], [9.974, 0.565, 7.469], [9.91, 5.659, 6.439], [6.497, 2.114, 6.792], [2.218, 3.784, 9.46], [7.138, 0.727, 6.221], [10.422, 1.737, 10.026], [8.919, 4.444, 6.91], [8.658, 4.427, 8.529], [4.135, 9.626, 8.734], [7.265, 4.92, 9.272], [5.326, 8.701, 9.443], [3.294, 5.681, 11.309], [6.092, 4.233, 8.407], [1.423, 9.347, 12.688], [2.488, 2.455, 6.927], [8.942, 10.105, 8.287], [6.124, 3.7, 6.863], [1.508, 7.546, 6.149], [8.492, 1.073, 5.376], [9.442, 4.703, 12.393], [9.252, 0.559, 9.639], [9.497, 6.572, 10.399], [3.309, 4.565, 8.393], [6.03, 0.002, 5.275], [0.724, 1.404, 5.299], [0.736, 3.012, 9.199], [3.686, 2.116, 23.11], [5.436, 3.232, 23.391], [0.189, 4.642, 22.909], [5.429, 4.603, 24.86], [1.779, 6.018, 20.728], [7.142, -0.292, 20.9], [7.199, 4.99, 20.773], [7.188, 0.649, 24.5], [7.186, 9.893, 22.918], [8.938, 0.812, 21.219], [1.935, 9.853, 24.872], [6.425, 3.754, 14.228], [7.183, 7.366, 23.101], [3.815, 3.594, 19.256], [2.015, 8.712, 21.221], [2.09, -0.278, 14.955], [3.65, -0.294, 20.791], [2.072, 7.588, 19.419], [0.238, 4.729, 20.846], [8.942, 2.184, 19.672], [3.674, 4.643, 22.909], [5.402, 2.237, 19.607], [8.939, 3.231, 23.394], [8.932, 4.606, 24.861], [6.988, 9.796, 15.877], [3.739, 6.347, 19.225], [8.941, 9.854, 24.87], [5.436, 9.854, 24.874], [5.433, 8.484, 23.401], [3.663, 4.911, 20.736], [3.683, 9.892, 22.917], [5.523, 3.534, 21.216], [0.188, 2.116, 23.111], [3.679, 5.894, 24.494], [1.936, 3.234, 23.397], [0.11, -0.481, 20.749], [0.188, 9.894, 22.913], [0.182, 7.368, 23.104], [5.44, 1.796, 24.92], [1.928, 7.046, 24.924], [8.897, 3.531, 21.276], [0.927, 5.996, 18.142], [3.878, 1.026, 19.236], [3.687, 0.647, 24.5], [5.417, 6.041, 21.047], [8.804, 8.722, 21.195], [4.47, -0.355, 16.705], [1.939, 1.796, 24.928], [5.434, 7.044, 24.922], [10.015, 0.532, 19.012], [7.084, 6.422, 19.271], [7.181, 5.897, 24.49], [5.937, 2.435, 17.427], [7.179, 4.642, 22.905], [5.377, 7.507, 19.561], [8.934, 8.484, 23.397], [0.188, 0.645, 24.501], [1.78, 0.685, 20.725], [6.356, 5.422, 13.22], [8.75, 7.636, 19.38], [7.19, 2.117, 23.107], [8.929, 7.046, 24.921], [7.242, 3.65, 19.2], [1.959, 3.511, 21.23], [1.932, 8.484, 23.398], [3.681, 7.367, 23.11], [10.573, 3.487, 19.22], [7.187, 1.065, 19.323], [1.933, 4.604, 24.871], [8.937, 1.797, 24.927], [9.158, 5.978, 20.558], [0.182, 5.898, 24.494], [6.716, 7.666, 14.518], [2.061, 8.461, 17.295], [8.205, -0.124, 17.615], [5.527, 8.664, 15.856], [1.898, 0.768, 17.449], [5.47, 8.756, 21.222], [6.383, 4.659, 16.099], [7.332, 3.472, 17.138], [7.659, 2.84, 12.894], [3.718, 8.865, 19.285], [2.669, 9.96, 16.641], [10.2, 5.854, 15.517], [2.025, 2.242, 19.224], [5.429, 0.828, 21.153], [5.461, 7.639, 17.264], [10.174, 9.188, 14.71], [8.749, 4.945, 17.599], [8.625, 2.146, 17.487], [6.095, 7.664, 11.758], [0.171, 1.072, 13.738], [4.211, 8.405, 14.786], [10.454, 4.993, 17.065], [8.911, 7.714, 15.342], [0.186, 8.392, 19.464], [10.457, 3.052, 14.297], [7.179, 9.024, 19.194]]}, "run_times": ["melt and quench of 2 cells with the learned potential PET-MAD, 64 runs (170 atoms): 2,051 to 5,493 s each on 4 vCPUs (AMD EPYC, Intel Xeon).", "r²SCAN relaxation, 128 runs (170 atoms): 131 to 1,350 s each on 16 vCPUs (AMD EPYC, Intel Xeon).", "HSE06 single point, 4 runs (170 atoms): 487 to 845 s each on 16 vCPUs (AMD EPYC, Intel Xeon)."]}